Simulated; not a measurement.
{"subject": "Diffusion of one Rh adatom at an A step (with a square microfacet), with Si in every second site of its edge, of Rh(111)", "series": ["Rh adatoms at an A step (with a square microfacet) of Rh(111), with a solute in its edge, in which the solute changes"], "substrate": "The cell has Rh₇₈Si₂ and one adatom, in 10.69 × 11.02 Å at 90°, and is 24.1 Å high. It was cut from the fcc crystal (a = 3.780 Å in PBEsol), with close-packed rows along x, and its lowest 40 atoms are held. The slab is the vicinal (3 2 2) face, whose straight steps have no kinks and lie only four or five rows apart. The added element's arrangement is a chosen model, and wasn't compared with others, such as mixed, clustered or misfitted ones. The clean slab was relaxed in each semilocal method, also from one random shake, which found nothing lower by over 0.02 eV. No other reconstruction was tried, whatever the real face does.", "method": {"PBEsol": "Plane-wave PAW in the DFT code, with a cutoff of 420 eV (the middle of a smooth one), 3 × 3 k-points centred on Γ, Gaussian smearing of 0.15 eV extrapolated to zero, and a dipole correction. Sites and saddles were run without spin, unless a test of each found a lower magnetic state. Each site and saddle is converged to 0.03 eV/Å on DFT's own forces, and each saddle's DFT curvature along its path is negative or nearly zero, unless a doubt says otherwise. Forces had an SCF tolerance of 1e-6 eV an atom, which is looser than the default. Each energy had the default, and the program's search for lower electronic states. In a magnetic slab that search keeps the order of the slab's moments.", "r²SCAN+rVV10": "Converged in the same way at its own lattice constant (+0.2%), with a cutoff of 450 eV. Its points began at PBEsol's, and it had no search of its own for other sites or paths.", "RPBE": "Converged in the same way at its own lattice constant (+1.9%), with a cutoff of 420 eV. PBEsol's points didn't give its barriers, so it had a search of its own, from those paths.", "search": "The learned potential PET-MAD-S v1.6.0, corrected to this case's 42 PBEsol points, proposed the structures. From 25 unlike places it found 7 sites and traced 6 paths between sites, and 5 exchanges with one surface atom, of which DFT followed the lowest if it came within about 0.6 eV of the hops. Every energy here is DFT's, but which sites a saddle joins, and the stability of each point in other directions, rest on that corrected potential.", "left_out": "The energies have no zero-point or thermal part, and no spin–orbit coupling. The cell is neutral, and the surface has no defects but those named."}, "known_errors": ["Against 5 measured barriers along steps, r²SCAN+rVV10's median error is 35% (0.27 eV), and against 10 measured Ehrlich–Schwoebel barriers it is 0.15 eV (120% of their mean size), with 0.68 eV the worst. PBEsol's are 39% and 136%, and RPBE's 30% and 98%. Always guessing the median measured value would err by 18% and 0.05 eV (44%), so both miss our marks. It was noticed afterwards that one measured descent probably counts from a trap at the step's brink. Counted so, r²SCAN+rVV10's median error falls to 0.10 eV (85%), which still misses. Real steps have kinks, at which descent can be easier. On flat faces, mostly of metals, r²SCAN+rVV10's barriers have a median error of 26% against 87 measurements, which misses our mark of 20%.", "Against 26 measured adsorption energies of metal atoms, nearly all on metals, r²SCAN+rVV10's median error is 26% (0.53 eV; always guessing the measured median gives 15%), and it binds too strongly in 21. That misses our mark of 10%.", "A harder search from other starts, begun on another potential, was made for 7 random cases of this sort (1 slower one had not ended, and may do worse). It changed none of 27 barriers by over 0.03 eV, and 1 more had a value in only one of the searches. Rearranged structures are only met by chance, and it met one over 0.1 eV below the usual search's lowest in none of those cases.", "In 4 random cases at steps, one more layer with a finer k-mesh and more vacuum changed barriers by a mean of 0.02 eV (4% of their mean size) and at most 0.05 eV, and adsorption energies by a mean of 0.01 eV (1% or less of their mean size) and at most 0.01 eV. It changed one case's Ehrlich–Schwoebel barriers by more, from +0.09 to -0.06 eV by a hop, and from -0.07 to -0.16 by exchange. Wider terraces weren't tried. "], "meanings": "An adsorption energy is from the clean slab and the free atom, and is negative where the atom binds. The terrace's hop runs along the step, between the first and second rows behind the edge's own. A barrier for descending counts from the lowest site at the brink, or from the terrace's if the brink has none. An Ehrlich–Schwoebel barrier is the descent's saddle less that of the terrace's hop. In an exchange the adatom takes the place of an atom of the edge, and pushes it out to the step's foot. Exchange on the terrace and along the foot isn't covered, though on some (100) faces it is the terrace's easier move.", "doubts": ["Some of these results are doubtful; see the notes after them."], "energies_eV": {"barrier for hopping on the terrace": {"PBEsol": 0.164, "r²SCAN+rVV10": 0.119, "RPBE": 0.128}, "barrier for hopping along the step's foot": {"PBEsol": 0.888, "r²SCAN+rVV10": 0.864, "RPBE": 0.823}, "barrier for descending by a hop": {"PBEsol": 0.679, "r²SCAN+rVV10": 0.632, "RPBE": 0.556}, "Ehrlich–Schwoebel barrier, by a hop": {"PBEsol": -0.214, "r²SCAN+rVV10": -0.172, "RPBE": -0.319}, "barrier for descending by exchange": {"PBEsol": 0.092, "r²SCAN+rVV10": 0.069, "RPBE": 0.094}, "Ehrlich–Schwoebel barrier, by exchange": {"PBEsol": -0.801, "r²SCAN+rVV10": -0.735, "RPBE": -0.781}, "energy at the step's foot, from the terrace": {"PBEsol": -1.461, "r²SCAN+rVV10": -1.363, "RPBE": -1.216}, "adsorption energy at the step's foot": {"PBEsol": -6.363, "r²SCAN+rVV10": -5.523, "RPBE": -4.844}, "adsorption energy in the rearranged structure": {"PBEsol": -6.77}}, "agreement_between_methods": ["The barrier for hopping along the step's foot spans 0.065 eV among these 3 methods, or 8% of their mean size.", "The adsorption energy at the step's foot spans 1.519 eV among these 3 methods, or 27% of their mean size.", "Of descent by a hop and descent by exchange, descent by exchange is lower in PBEsol, r²SCAN+rVV10 and RPBE.", "They agree on the sign of each energy that more than one of them gives."], "rates_per_second": {"about": "At 25, 100, 250 and 400 °C, for crossing one copy of that saddle from the site that its barrier counts from, by transition-state theory with no tunnelling or recrossing. Every method takes PBEsol's prefactors, which treat the adatom alone, on a held slab, as a quantum harmonic oscillator. The prefactors haven't been checked against measurements, and an error of 0.1 eV in a barrier changes a rate 49-fold at 25 °C and 5.6-fold at 400 °C.", "hopping on the terrace": {"prefactor": "2.1e12, 2.1e12, 2.1e12, 2.1e12 (from vibrations of 2.7, 2.9 and 5.7 THz at the site, and 3.6 and 5.9 THz across the saddle)", "note": "The barrier is under 3 kT from 250 °C in r²SCAN+rVV10 and RPBE, and from 400 °C in PBEsol. The motion is then no longer by separate hops, and the rate is only a scale.", "PBEsol": "3.6e9, 1.3e10, 5.6e10, 1.3e11", "r²SCAN+rVV10": "2.1e10, 5.3e10, 1.5e11, 2.8e11", "RPBE": "1.5e10, 4.0e10, 1.3e11, 2.4e11", "fastest_over_slowest": "5.8, 4.1, 2.7, 2.2"}, "hopping along the step's foot": {"prefactor": "4.2e12, 4.1e12, 4.1e12, 4.1e12 (from vibrations of 3.2, 4.1 and 5.5 THz at the site, and 3.0 and 5.8 THz across the saddle)", "PBEsol": "4.1e-3, 4.2e0, 1.1e4, 9.2e5", "r²SCAN+rVV10": "1.0e-2, 8.8e0, 2.0e4, 1.4e6", "RPBE": "5.1e-2, 3.2e1, 4.8e4, 2.8e6", "fastest_over_slowest": "13, 7.5, 4.2, 3.1"}, "descending by a hop": {"prefactor": "3.3e12, 3.3e12, 3.3e12, 3.3e12 (from vibrations of 4.0, 4.2 and 5.4 THz at the site, and 4.7 and 6.0 THz across the saddle)", "PBEsol": "1.1e1, 2.2e3, 9.4e5, 2.7e7", "r²SCAN+rVV10": "6.8e1, 9.5e3, 2.7e6, 6.0e7", "RPBE": "1.3e3, 1.0e5, 1.4e7, 2.2e8", "fastest_over_slowest": "1.2e2, 46, 15, 8.3"}, "descending by exchange": {"prefactor": "2.1e12, 2.1e12, 2.1e12, 2.1e12 (assumed to be that for hopping on the terrace, so these rates may be tenfold off or more)", "note": "The barrier is under 3 kT from 25 °C in r²SCAN+rVV10, and from 100 °C in PBEsol and RPBE. The motion is then no longer by separate hops, and the rate is only a scale.", "PBEsol": "6.0e10, 1.2e11, 2.8e11, 4.4e11", "r²SCAN+rVV10": "1.5e11, 2.5e11, 4.6e11, 6.5e11", "RPBE": "5.5e10, 1.2e11, 2.7e11, 4.2e11", "fastest_over_slowest": "2.6, 2.2, 1.7, 1.5"}}, "sites_and_saddles_in_PBEsol": {"terrace site": {"nearest_neighbours_A": "1 Rh at 2.42, 2 Rh at 2.46", "distance_beyond_the_edge's_row_A": -3.08, "height_over_the_edge's_row_A": 1.87, "most_displaced_atom_of_the_slab": "Rh, by 0.13 Å", "adatom's_Bader_charge_e": -0.01, "adatom's_Hirshfeld_moment_muB": 0.0, "change_in_the_work_function_eV": -0.34, "atoms_around_the_adatom_A": "Rh 0.00 0.00 0.00; Rh 0.00 1.24 -2.08; Rh 1.41 -1.21 -1.61; Rh -1.42 -1.20 -1.61; Rh 2.67 1.11 -2.07; Rh -2.68 1.11 -2.07; Rh -0.01 -3.42 -1.22; Rh 0.00 -0.81 -3.89"}, "saddle on the terrace": {"energy_over_the_terrace_site_eV": 0.164, "nearest_neighbours_A": "1 Rh at 2.37, 1 Rh at 2.40", "distance_beyond_the_edge's_row_A": -3.47, "height_over_the_edge's_row_A": 1.93, "most_displaced_atom_of_the_slab": "Rh, by 0.17 Å", "adatom's_Bader_charge_e": 0.0, "adatom's_Hirshfeld_moment_muB": 0.0, "change_in_the_work_function_eV": -0.33, "adatom's_rough_share_of_the_motion_along_the_path": 0.94, "atoms_around_the_adatom_A": "Rh 0.00 0.00 0.00; Rh 0.71 0.83 -2.11; Rh -0.74 -1.66 -1.57; Rh -1.95 0.73 -2.01; Rh 1.95 -1.47 -1.56; Si 0.74 -3.66 -1.40; Rh -0.67 3.02 -2.53; Rh 3.36 0.76 -2.07; Rh -3.37 -1.52 -1.62; Rh 0.67 -1.20 -3.88"}, "site at the brink": {"energy_over_the_terrace_site_eV": -0.729, "nearest_neighbours_A": "1 Si at 2.25, 1 Rh at 2.40, 1 Rh at 2.43", "distance_beyond_the_edge's_row_A": -0.39, "height_over_the_edge's_row_A": 1.27, "most_displaced_atom_of_the_slab": "Rh, by 0.80 Å", "adatom's_Bader_charge_e": -0.41, "adatom's_Hirshfeld_moment_muB": 0.0, "change_in_the_work_function_eV": -0.2, "atoms_around_the_adatom_A": "Rh 0.00 0.00 0.00; Si -1.68 -0.71 -1.32; Rh -0.13 1.77 -1.61; Rh 1.87 -1.08 -1.11; Rh -0.10 -0.34 -3.27; Rh 2.54 1.57 -1.58; Rh -2.80 1.63 -1.59; Rh -1.47 -2.61 -2.81; Rh 1.18 -2.67 -2.92"}, "saddle of the descent by a hop": {"energy_over_the_terrace_site_eV": -0.05, "nearest_neighbours_A": "1 Si at 2.17, 1 Rh at 2.37", "distance_beyond_the_edge's_row_A": 0.69, "height_over_the_edge's_row_A": 1.31, "most_displaced_atom_of_the_slab": "Si, by 0.28 Å", "adatom's_Bader_charge_e": -0.45, "adatom's_Hirshfeld_moment_muB": 0.0, "change_in_the_work_function_eV": -0.3, "adatom's_rough_share_of_the_motion_along_the_path": 0.91, "atoms_around_the_adatom_A": "Rh 0.00 0.00 0.00; Si -1.35 0.57 -1.60; Rh 1.86 0.39 -1.40; Rh 0.28 2.59 -1.78; Rh -1.05 -1.55 -3.02; Rh 0.28 0.69 -3.59; Rh 1.62 -1.58 -3.13; Rh -2.45 2.72 -1.84; Rh -3.85 0.42 -1.42"}, "saddle of the descent by exchange": {"energy_over_the_terrace_site_eV": -0.638, "nearest_neighbours_A": "1 Si at 2.23, 1 Rh at 2.37, 1 Rh at 2.42, 1 Rh at 2.76", "distance_beyond_the_edge's_row_A": -0.27, "height_over_the_edge's_row_A": 0.75, "most_displaced_atom_of_the_slab": "Rh, by 1.19 Å, with its neighbours 1 Si at 2.24, 1 Rh at 2.42, 1 Rh at 2.48, 1 Rh at 2.60, 1 Rh at 2.77 Å", "adatom's_Bader_charge_e": -0.42, "adatom's_Hirshfeld_moment_muB": 0.0, "change_in_the_work_function_eV": -0.07, "adatom's_rough_share_of_the_motion_along_the_path": 0.48, "atoms_around_the_adatom_A": "Rh 0.00 0.00 0.00; Si -1.96 -0.71 -0.80; Rh -0.20 2.06 -1.15; Rh 2.04 -1.17 -0.56; Rh -0.20 -0.12 -2.75; Rh 2.46 1.80 -1.08; Rh -2.87 1.86 -1.11; Rh 1.11 -2.44 -2.47; Rh -1.54 -2.41 -2.37; Rh 2.45 -0.12 -2.90; Si 4.02 -0.14 -0.78; Rh -2.88 -0.10 -2.91; Rh 1.14 2.16 -3.36"}, "site at the step's foot": {"energy_over_the_terrace_site_eV": -1.461, "nearest_neighbours_A": "1 Si at 2.35, 1 Rh at 2.47, 1 Rh at 2.51, 1 Rh at 2.62, 1 Rh at 2.93", "distance_beyond_the_edge's_row_A": 1.88, "height_over_the_edge's_row_A": 0.05, "most_displaced_atom_of_the_slab": "Rh, by 0.16 Å", "adatom's_Bader_charge_e": -0.24, "adatom's_Hirshfeld_moment_muB": 0.0, "change_in_the_work_function_eV": -0.11, "atoms_around_the_adatom_A": "Rh 0.00 0.00 0.00; Si -1.19 1.96 -0.52; Rh -1.15 -0.16 -2.18; Rh 1.67 1.84 -0.40; Rh 1.55 -0.17 -2.10; Rh 0.20 -2.39 -1.69; Rh 0.22 2.12 -2.63; Rh -2.47 -2.43 -1.73; Rh 2.88 -2.41 -1.74; Rh 0.22 4.05 -0.83; Rh -2.46 2.11 -2.62"}, "saddle along the step's foot": {"energy_over_the_terrace_site_eV": -0.573, "nearest_neighbours_A": "1 Rh at 2.40, 1 Rh at 2.56, 1 Rh at 2.62, 1 Rh at 2.67", "distance_beyond_the_edge's_row_A": 2.81, "height_over_the_edge's_row_A": -0.16, "most_displaced_atom_of_the_slab": "Rh, by 0.15 Å", "adatom's_Bader_charge_e": 0.01, "adatom's_Hirshfeld_moment_muB": 0.0, "change_in_the_work_function_eV": -0.14, "adatom's_rough_share_of_the_motion_along_the_path": 0.88, "atoms_around_the_adatom_A": "Rh 0.00 0.00 0.00; Rh -0.09 0.81 -2.25; Rh 1.27 -1.46 -1.67; Rh -1.41 -1.45 -1.66; Rh -0.07 2.64 -0.40; Rh 2.59 0.84 -1.95; Rh -2.76 0.84 -1.97; Rh -0.08 -3.72 -1.25; Si 2.59 2.93 -0.57; Si -2.76 2.93 -0.58; Rh -0.08 -1.13 -4.01"}, "rearranged structure": {"energy_over_the_terrace_site_eV": -1.868, "nearest_neighbours_A": "1 Si at 2.44, 1 Rh at 2.61, 1 Rh at 2.62, 1 Rh at 2.64, 1 Rh at 2.65, 1 Rh at 2.66, 1 Rh at 2.70, 1 Rh at 2.73", "distance_beyond_the_edge's_row_A": -0.0, "height_over_the_edge's_row_A": 0.01, "most_displaced_atom_of_the_slab": "Si, by 2.59 Å, with its neighbours 2 Rh at 2.34, 2 Rh at 2.44, 1 Rh at 2.54 Å", "adatom's_Bader_charge_e": -0.16, "adatom's_Hirshfeld_moment_muB": 0.0, "change_in_the_work_function_eV": 0.05, "atoms_around_the_adatom_A": "Rh 0.00 0.00 0.00; Si -1.35 -2.03 0.13; Rh 1.34 0.28 -2.22; Rh -1.36 0.28 -2.22; Rh -1.36 2.23 -0.42; Rh 0.04 -1.99 -1.75; Rh 1.35 2.25 -0.43; Rh 2.70 0.02 -0.02; Rh -2.73 -0.02 0.02; Rh -0.01 2.58 -2.69; Rh 2.67 -2.00 -1.72; Rh -2.73 -2.00 -1.75"}}, "clean_surface": {"work_function_eV": {"PBEsol": 5.08, "r²SCAN+rVV10": 5.03, "RPBE": 4.79}, "largest_Hirshfeld_moment_of_an_atom_muB": {"PBEsol": 0.0, "r²SCAN+rVV10": 0.73, "RPBE": 0.0}}, "free_atom": {"moment_muB": {"PBEsol": 3.0, "r²SCAN+rVV10": 3.0, "RPBE": 3.0}}, "notes_on_the_results": {"doubts": ["The search met a structure in which the atom has gone beneath the surface, or displaced or reacted with its atoms, and which is 0.41 eV lower in PBEsol and 0.26 eV lower in RPBE. So any barriers are those of a metastable adatom, and the barrier to that structure, which wasn't calculated, may be lower.", "The clean slab is magnetic in r²SCAN+rVV10 (up to 0.73 μB on an atom), but not in PBEsol and RPBE. That magnetism may be an error of the functional, which its values then carry."]}, "run_times": ["r²SCAN+rVV10 relaxation of a bulk metal in the DFT code (1 atoms): 9 s on 8 vCPUs (AMD EPYC).", "r²SCAN+rVV10 relaxation of a clean slab (80 atoms): 2,038 s on 16 vCPUs (AMD EPYC).", "PBEsol relaxation of a bulk metal in the DFT code (1 atoms): 8 s on 8 vCPUs (AMD EPYC).", "PBEsol relaxation of a clean slab, 2 runs (80 atoms): 228 to 643 s each on 16 vCPUs (AMD EPYC).", "search for sites and paths on the learned potential PET-MAD-S v1.6.0 (81 atoms): 950 s on 8 vCPUs (AMD EPYC).", "PBEsol single points that steer the search in the DFT code, 10 runs (81 atoms): 72 to 539 s each on 16 vCPUs (AMD EPYC, Intel Xeon).", "search for sites and paths on the learned potential PET-MAD-S v1.6.0, corrected to the DFT points so far, 9 runs (81 atoms): 258 to 1,111 s each on 8 vCPUs (AMD EPYC, Intel Xeon).", "PBEsol points that settle a minimum, and its search for lower states, in the DFT code, 5 runs (81 atoms): 337 to 630 s each on 16 vCPUs (AMD EPYC, Intel Xeon).", "PBEsol points that settle a saddle, and its search for lower states, in the DFT code, 5 runs (81 atoms): 311 to 1,005 s each on 16 vCPUs (AMD EPYC, Intel Xeon).", "PBEsol single point of a clean slab, with the search for lower states, in the DFT code (80 atoms): 283 s on 16 vCPUs (AMD EPYC).", "PBEsol states of a free atom in the DFT code (1 atoms): 15 s on 8 vCPUs (AMD EPYC).", "PBEsol single points for the adatom's vibrations in the DFT code, 6 runs (81 atoms): 157 to 397 s each on 16 vCPUs (AMD EPYC, Intel Xeon).", "r²SCAN+rVV10 single point of a clean slab, with the search for lower states, in the DFT code (80 atoms): 792 s on 16 vCPUs (Intel Xeon).", "r²SCAN+rVV10 states of a free atom in the DFT code (1 atoms): 35 s on 8 vCPUs (AMD EPYC).", "r²SCAN+rVV10 points that settle a minimum, and its search for lower states, in the DFT code, 3 runs (81 atoms): 756 to 1,070 s each on 16 vCPUs (AMD EPYC, Intel Xeon).", "r²SCAN+rVV10 points that settle a saddle, and its search for lower states, in the DFT code, 5 runs (81 atoms): 1,226 to 3,299 s each on 16 vCPUs (AMD EPYC, Intel Xeon).", "RPBE relaxation of a bulk metal in the DFT code (1 atoms): 8 s on 8 vCPUs (AMD EPYC).", "RPBE relaxation of a clean slab, 2 runs (80 atoms): 144 to 390 s each on 16 vCPUs (AMD EPYC).", "RPBE single point of a clean slab, with the search for lower states, in the DFT code (80 atoms): 400 s on 16 vCPUs (AMD EPYC).", "RPBE states of a free atom in the DFT code (1 atoms): 13 s on 8 vCPUs (AMD EPYC).", "RPBE points that settle a minimum, and its search for lower states, in the DFT code, 5 runs (81 atoms): 340 to 934 s each on 16 vCPUs (AMD EPYC, Intel Xeon).", "RPBE points that settle a saddle, and its search for lower states, in the DFT code, 5 runs (81 atoms): 396 to 1,559 s each on 16 vCPUs (AMD EPYC, Intel Xeon).", "RPBE single points that steer the search in the DFT code, 4 runs (81 atoms): 53 to 514 s each on 16 vCPUs (AMD EPYC, Intel Xeon)."]}